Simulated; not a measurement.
{"formula": "SrCaGe2N4", "space_group": "I-4", "property": "electronic permittivity and Born charges", "method": {"name": "HSE06 perturbation theory, with the ions held, on the structure from r²SCAN", "program": "dft", "known_error": "In our tests of HSE06 on 19 crystals without moments, the electronic permittivity was typically 2% from the measured one, and at worst 35% too low."}, "notes": ["The indices and the reflectance, at normal incidence, hold well below the gap and above the vibrations, and the polarisability is by Clausius and Mossotti's relation. A single permittivity is a mean over directions, and the single index and the reflectance follow from the mean electronic permittivity. The principal indices are listed lowest first, and the birefringence is their spread.", "Tensors have x along a and y in the plane of a and b, and a Born tensor is that of the atom at its site's listed position, with a row for each direction of the field. An element's sites are numbered in the structure's order.", "The structure's stability wasn't tested in HSE06.", "The remaining notes are on the crystal's structure and ground state.", "The gap in r²SCAN is typically 20 to 30% too narrow, by our tests."], "values": {"electronic_permittivity": 4.99, "refractive_index": 2.23, "principal_refractive_indices": [2.179, 2.262, 2.262], "birefringence": 0.083, "reflectance_below_the_gap": 0.146, "electronic_polarisability_Å3_per_formula_unit": 15.0, "electronic_permittivity_tensor": [[5.11, 0, 0], [0, 5.11, 0], [0, 0, 4.75]], "born_charges_e": [{"site": "Sr", "mean": 2.35, "tensor": [[2.4, -0.01, 0], [0.01, 2.4, 0], [0, 0, 2.25]]}, {"site": "Ca", "mean": 2.46, "tensor": [[2.55, 0.06, 0], [-0.06, 2.55, 0], [0, 0, 2.29]]}, {"site": "Ge1", "mean": 3.14, "tensor": [[3.27, -0.54, 0], [0.54, 3.27, 0], [0, 0, 2.87]]}, {"site": "Ge2", "mean": 3.14, "tensor": [[3.41, 0.46, 0], [-0.46, 3.41, 0], [0, 0, 2.6]]}, {"site": "N", "mean": -2.77, "tensor": [[-2.63, 0.02, 0.01], [0.01, -3.19, -0.36], [0.03, -0.64, -2.5]]}]}, "structure": {"cell": {"a": 5.532, "c": 7.189}, "sites": [["Sr", "2a", 0, 0, 0], ["Ca", "2c", 0, 0.5, 0.25], ["Ge", "2b", 0, 0, 0.5], ["Ge", "2d", 0, 0.5, 0.75], ["N", "8g", 0.1602, 0.2419, 0.6326]], "relaxed_in": "r²SCAN", "starting_structure": "a calculated one from the Open Quantum Materials Database"}, "ground_state": {"method": "r²SCAN", "program": "dft", "energy_above_hull_meV_per_atom": 27, "magnetic_order": "none"}, "run_times": {"this_property": ["HSE06 single point (8 atoms, 3×3×3 k-mesh): 7 s on 16 vCPUs (AMD EPYC).", "HSE06 DFPT permittivity and Born charges with their ground state (8 atoms, 3×3×3 k-mesh, further k-points of its own for the field's response): 25 s on 16 vCPUs (AMD EPYC).", "Together these used 8.5 vCPU-minutes."]}}